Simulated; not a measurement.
{"formula": "TlBaFe2Cl8", "space_group": "C2/m", "property": "relaxed structure and formation energy", "method": {"name": "r²SCAN+U+rVV10 (U = 2.5 eV on Fe)", "program": "our DFT code", "known_error": "On oxides and halides with a U in our tests, it missed measured formation enthalpies by 0.03 eV per atom and volumes by 2% on average. Its competing phases and elements may have used any of our builds. Put on one zero, their energies agreed within 0.13 meV per atom in nine of ten, but about one magnetic run in fifty ended in another state."}, "notes": ["The values with spin–orbit coupling rest on a further run, with no atom moved and the spins started along c. All the others leave it out. In our tests on six compounds, our DFT code and VASP differed by 0.01 eV per atom on average in the coupling's effect on the formation energy.", "The hull is built from a list of measured and predicted phases of these elements, in the same method. Most of those were relaxed by a learned potential and then loosely by DFT, which in a few left the potential's cell as it was.", "The energies of the metals with a U, and of O₂, F₂ and Cl₂, each have a shift that is fitted to measured formation enthalpies.", "The states at the Fermi level are averaged over about 0.1 eV.", "A label such as Cl1 counts that element's sites, in the structure's order.", "The formation energy is relative to hcp Tl, bcc Ba, Fe's fitted energy and Cl₂'s fitted energy.", "Our list of phases has no other structure of this formula, so none was compared.", "r²SCAN+U+rVV10 can choose the wrong magnetic order, or give one to a crystal that really has none."], "caution": "Some of these results are doubtful; see the notes after them.", "structure": {"cell": {"a": 9.745, "b": 7.035, "c": 10.338, "beta": 92.07}, "sites": [["Tl", "2a", 0, 0, 0], ["Ba", "2c", 0, 0, 0.5], ["Fe", "4i", 0.4251, 0, 0.754], ["Cl", "4i", 0.3185, 0, 0.552], ["Cl", "4i", 0.3216, 0, 0.9412], ["Cl", "8j", 0.0656, 0.2442, 0.7449]], "relaxed_in": "r²SCAN+U+rVV10 (U = 2.5 eV on Fe)", "before_relaxation": {"source": "a calculated one from the Alexandria database", "space_group": "C2/m", "cell": {"a": 10.818, "b": 7.562, "c": 10.297, "beta": 91.93}, "sites": [["Tl", "2a", 0, 0, 0], ["Ba", "2c", 0, 0, 0.5], ["Fe", "4i", 0.3911, 0, 0.7415], ["Cl", "4i", 0.2871, 0, 0.5469], ["Cl", "4i", 0.2903, 0, 0.9236], ["Cl", "8j", 0.0126, 0.2539, 0.7398]]}}, "values": {"formation_energy_eV_per_atom": -1.493, "energy_above_hull_meV_per_atom": 110, "band_gap_eV": 0.0, "states_at_fermi_level_per_eV_per_atom": 0.71, "unenhanced_sommerfeld_coefficient_mJ_per_K2_per_mol_of_atoms": 1.68, "density_g_per_cm3": 3.46, "volume_Å3_per_atom": 29.51, "magnetic_order": "ferromagnetic", "kind_of_order_is_decided_in_this_method": false, "net_moment_μB_per_formula_unit": 9.0, "formation_energy_with_spin_orbit_eV_per_atom": -1.476, "band_gap_with_spin_orbit_eV": 0.0, "states_at_fermi_level_with_spin_orbit_per_eV_per_atom": 0.71, "dimensions_of_bonding": 3, "is_polar": false, "nearest_neighbours_Å": {"Fe–Cl": 2.22, "Ba–Cl": 3.11, "Tl–Cl": 3.21}, "neighbours": {"Tl": "6 Cl (2 at 3.21 and 4 at 3.23 Å)", "Ba": "10 Cl (4 at 3.11, 2 at 3.13 and 4 at 3.98 Å)", "Fe": "4 Cl (1 at 2.22, 2 at 2.26 and 1 at 2.30 Å) [FeCl₄ tetrahedron, angles 103 to 126°]", "Cl1": "1 Fe at 2.30 Å and 3 Ba (1 at 3.13 and 2 at 3.98 Å)", "Cl2": "1 Fe at 2.22 Å and 1 Tl at 3.21 Å (Fe–Cl–Tl 130°)", "Cl3": "1 Fe at 2.26 Å, 1 Ba at 3.11 Å and 1 Tl at 3.23 Å"}, "lowest_mixture_of_other_formulas": [{"formula": "TlFeCl3", "space_group": "Pnma", "share_of_atoms": 0.417, "formation_energy_eV_per_atom": -1.23, "structure_is_by_analogy": true}, {"formula": "FeCl3", "space_group": "R-3", "share_of_atoms": 0.333, "formation_energy_eV_per_atom": -1.054, "structure_is_from": "the Materials Project"}, {"formula": "BaCl2", "space_group": "Pnma", "share_of_atoms": 0.25, "formation_energy_eV_per_atom": -2.955, "structure_is_from": "the Materials Project"}], "energy_above_that_mixture_meV_per_atom": 110}, "notes_on_the_results": {"notes": ["DFT reaches this structure both by itself and after a learned potential has taken the relaxation's first steps. No distortion of lower symmetry was looked for, except any that an order of spins or orbitals brings, so the crystal may be unstable against one.", "The crystal's relaxation moved far from the starting structure.", "Through its 6 Cl, Tl shares edges with 2 Ba, and corners with 6 Fe. Through its 10 Cl, Ba shares edges with 2 Tl, 6 Ba and 4 Fe, and corners with 2 Fe. Through its 4 Cl, Fe shares edges with 2 Ba, and corners with 3 Tl and 1 Ba.", "The magnetic order is undecided, since the lowest states are too close to rank with confidence.", "Occupations of the d shells' natural orbitals, out of 1 for each spin, with U = 2.5 eV on Fe: Fe, majority 1.00 × 4, 0.99 and minority 0.59, 0.16, 0.15, 0.13, 0.07.", "The electrons with a U may settle in several states, and this is the lowest that a search found in this cell.", "Its Fermi level lies about 0.2 eV above a gap of about 1.2 eV, with 1 electron between them for every 12 atoms, and less than 0.1 eV below a gap of about 1.5 eV, with 1 hole between them for every 12 atoms.", "The crystal comes out as a metal with its U, which suits insulators: a U favours moments, and an order of charges or orbitals that would open a gap can be missed."]}, "run_times": {"relaxation_and_ground_state": ["The learned potential PET-OMat, first guess at the structure, which DFT may not use (12 atoms): 8 s on 4 vCPUs (Intel Xeon).", "Our DFT code, r²SCAN+U+rVV10 single point, 7 runs (12 atoms, spin-polarised): from 16 s (18 k-points, light settings) to 25 s (30 k-points) on 4 vCPUs (Intel Xeon), summing to 2.5 min.", "Our DFT code, r²SCAN+U+rVV10 single point, 24 runs (light settings): from 6 s (12 atoms, 100 k-points, spin-polarised) to 31 s (24 atoms, 36 k-points, spin-polarised) on 16 vCPUs, summing to 6.4 min.", "Our DFT code, r²SCAN+U+rVV10 search for the lowest filling of the orbitals, 3 runs (12 atoms, 9 k-points, spin-polarised, light settings): 37 s to 5.3 min each on 4 vCPUs (Intel Xeon), summing to 9.7 min.", "Our DFT code, r²SCAN+U+rVV10 relaxation, 6 runs (spin-polarised): from 10 s (12 atoms, 48 k-points, 2 steps) to 1.9 min (24 atoms, 128 k-points, 2 steps) on 16 vCPUs, summing to 3.4 min.", "Our DFT code, r²SCAN+U+rVV10 single point (48 atoms, 25 k-points, spin-polarised, light settings): 9.4 min on 16 vCPUs (AMD EPYC).", "Our DFT code, r²SCAN+U+rVV10 single point with band energies, 3 runs (12 atoms, 256 k-points, spin-polarised): from 19 s (bands at 202 k-points) to 82 s (bands at 11 k-points) on 16 vCPUs, summing to 2.4 min.", "Our DFT code, r²SCAN+U+rVV10 single point with density of states (12 atoms, 63 k-points, 504-point k-mesh for the density of states, spin-polarised): 34 s on 16 vCPUs (Intel Xeon).", "Our DFT code, r²SCAN+U+rVV10+SOC single point with density of states (12 atoms, 63 k-points, 504-point k-mesh for the density of states): 82 s on 16 vCPUs (Intel Xeon).", "Together these used 7.1 vCPU-hours."]}}